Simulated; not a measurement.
{"formula": "La2Ag4InAl3", "space_group": "P-4m2", "property": "optical response and colour of a metal", "method": {"name": "r²SCAN", "program": "dft", "known_error": "In our tests on 21 metals, its reflectance near 633 nm missed the measured one by 4 percentage points in the median, but by 19 to 28 in copper, TiN and AuAl₂, and in an earlier test by 38 in VN."}, "notes": ["The spectrum is that of independent particles, without local fields or spin–orbit coupling. The free electrons' damping isn't calculated, but taken as 0.1 eV. The transitions between bands are smeared by 0.1 eV, and their lifetimes, which would smooth peaks and dips, are left out.", "A reflectance is a flat surface's at normal incidence, and the colour is that of its mirror reflection in daylight. They and ε are means over polarisations. The film is free-standing and has that mean ε, and the sunlight is AM1.5G. The sphere is far smaller than the wavelength, and a value for a range is a mean over photon energy. The dip is the lowest clear local minimum from 390 to 750 nm, and its place is only rough.", "r²SCAN puts the filled d bands of Ag too high, so any transitions from them begin too low, in a true metal by some tenths of an eV. r²SCAN misplaces the f levels of La, so the transitions from or to them are unreliable.", "The lowest plasmon is taken as the first energy at which ε₁ rises through zero with an ε₂ under 2, or under 5 if that zero is sharp. The strongest peak of energy loss can lie far higher. Over 8 eV ε₁ often grazes zero, so the plasmon can be many eV wide, and another zero could have counted. Its energy hasn't been tested against measurement."], "values": {"unscreened_plasma_energy_of_free_electrons_eV": 4.8, "least_unscreened_plasma_energy_over_polarisations_eV": 4.36, "polarisation_of_plasmon_and_onset": "across c", "lowest_plasmon_eV": 11.4, "interband_onset_eV": null, "reflectance_percent": {"450 nm": 45, "550 nm": 54, "633 nm": 56, "650 nm": 56}, "permittivity_at_633_nm": {"ε1": -5.5, "ε2": 14}, "dip_in_reflectance": {"wavelength_nm": 410, "reflectance_percent": 37}, "interband_ε2": {"0.5 eV": 61, "0.75 eV": 35, "1 eV": 24, "1.25 eV": 20, "1.5 eV": 14, "2 eV": 14, "3 eV": 8.0, "5 eV": 7.5}, "plasmonic_quality_−ε1/ε2_at_633_nm": 0.38, "colour_CIELAB": {"L*": 78, "a*": -3, "b*": 8, "C*": 9}, "sunlight_absorbed_by_an_opaque_piece_percent": 38, "daylight_through_a_10_nm_film_percent": 33, "width_of_hyperbolic_range_eV": 0.0, "absorption_of_a_small_sphere_in_water_um2_per_um3": {"400 to 700 nm": 25, "700 to 1350 nm": 6.9}, "mean_interband_ε2_from_800_to_2500_nm": 28}, "structure": {"cell": {"a": 4.473, "c": 11.054}, "sites": [["La", "2g", 0, 0.5, 0.2435], ["Ag", "1a", 0, 0, 0], ["Ag", "1b", 0.5, 0.5, 0], ["Ag", "2g", 0, 0.5, 0.6435], ["In", "1c", 0.5, 0.5, 0.5], ["Al", "1d", 0, 0, 0.5], ["Al", "2g", 0, 0.5, 0.8748]], "relaxed_in": "r²SCAN", "starting_structure": "a calculated one from the Alexandria database"}, "ground_state": {"method": "r²SCAN", "program": "dft", "energy_above_hull_meV_per_atom": 51, "magnetic_order": "none"}, "notes_on_the_results": {"notes": ["The free electrons' plasma energy is 4.80 eV (5.0 across c and 4.4 along c). The plasmon is given for light polarised across c, where the crystal conducts best. That polarisation's ε₁ first rises through zero at 2.93 eV, but with an ε₂ of 6.8 that is too damped to count as a plasmon. The lowest zero that is sharp, or has little loss, is the plasmon at 11.40 eV.", "Up to 8 eV, the mean ε₂ of the transitions between bands has a local peak of 10 at 3.8 eV. For light polarised across c, the ε₂ of the transitions between bands is already over 1 at 0.3 eV, the lowest energy that is looked at, so no onset is given. A clear window, in which it stays under 1 just above the plasmon, is looked for only where the plasmon lies under 5 eV.", "At 633 nm, by axis, ε is −7.7 + 17i across c and −1.2 + 10i along c. Depending on the polarisation, it reflects 61% across c and 45% along c, a contrast of 16 points.", "Between 0.5 and 5 eV, a small sphere of it in water absorbs with its most prominent peak at 2.76 eV, where its cross-section for each volume is 39 μm² per μm³ and ε is −2.7 + 6.4i for the polarisation that absorbs most. By 5 eV that cross-section has risen further, to 72. The sphere's plasmon needs ε₁ near −3.5 and a small ε₂.", "From 3.71 eV to 4.21 eV, ε₁ is negative for one polarisation and positive for another, and that is the widest of several such stretches. But to count as hyperbolic it has to be larger in size than ε₂ in both, and no such range is 0.05 eV wide. Within that stretch it comes nearest at 3.84 eV, where ε is −1.3 + 11i across c and 1.1 + 9.9i along c."]}, "run_times": {"this_property": ["r²SCAN single point with independent-particle optics (10 atoms, 256 k-points, 128-point k-mesh for the optics, 150 bands, k·p interpolation between the k-points): 2.2 min on 4 vCPUs (AMD EPYC)."]}}